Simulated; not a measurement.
{"formula": "Ti5VZn2", "space_group": "I4/mmm", "property": "magnetic moments under pressure", "method": {"name": "r²SCAN, from cells of slightly less and more volume with the shape and atoms relaxed, at 0 K", "program": "dft", "known_error": "In our tests of r²SCAN on three strongly magnetic metals, the net moment's fall with pressure was within 12% of the measured one in two of them, but three times too small in YFe₂, and in 29 crystals whose d ln m/d ln V was 1 or more, another meta-GGA found no magnetic order in half, and typically differed by a factor of two in the rest."}, "notes": ["The remaining notes are on the crystal's structure and ground state.", "r²SCAN can give a metal moments that are too large, or that the real one lacks, and can choose the wrong order."], "structure": {"cell": {"a": 3.875, "c": 17.158}, "sites": [["Ti", "2a", 0, 0, 0], ["Ti", "8g", 0, 0.5, 0.1312], ["V", "2b", 0, 0, 0.5], ["Zn", "4e", 0, 0, 0.2498]], "relaxed_in": "r²SCAN", "starting_structure": "a calculated one from the Alexandria database"}, "values": {"log_moment_slope_with_log_volume": 1.62, "hydrostatic_bulk_modulus_GPa": 109}, "ground_state": {"method": "r²SCAN", "program": "dft", "energy_above_hull_meV_per_atom": 45, "magnetic_order": "ferrimagnetic"}, "notes_on_the_results": {"notes": ["With 2% less and more volume (steps of 0.02 in ln V), and the shape and atoms relaxed, in the same magnetic order, the pressure changes by +2.27 and −2.09 GPa, which is a bulk modulus of 109 GPa. Each 1% of volume changes a by 0.37% and c by 0.26%.", "The integral of the spin density's size, which is 0.82 μB per atom, changes by −3.25% when squeezed and by +3.23% when stretched, so d ln m/d ln V is 1.62. The net moment changes by −0.031 and +0.033 μB per formula unit."]}, "run_times": {"this_property": ["r²SCAN relaxation in a fixed cell, 5 runs (8 atoms, 675 k-points, spin-polarised): from 20 s (2 steps) to 33 s (3 steps) on 16 vCPUs (Intel Xeon), summing to 2.1 min."]}}